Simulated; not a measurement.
{"series": "on β-Si₃N₄(0001) with 6.0 NH₂ and 6.0 NH per nm²: NiL₂ binds at N–H and loses L as HL", "what_changes": "the ligand L", "about": "These values are gathered from the members' own records, and the series may have further members that aren't given here. A pair of members is compared in the methods that have both. The methods disagree on it if two put it in opposite orders, each by more than any stated margin, and it's otherwise too close to tell if one is within that margin. Signs are counted likewise. A percentage is null where the mean size is within the margin. Agreement between methods doesn't show that they're right.", "quantities": [{"quantity": "the barrier from the lowest earlier minimum on the surface to the saddle, in eV", "methods_and_checks": ["Plane-wave PAW DFT on slabs in the DFT code, with no zero-point terms. A learned potential proposed the structures, r²SCAN+rVV10 converged them, and any other method is a single point on those. This sort of step missed our check against measurements. Against 4 measured apparent activation energies, of silanes with silica's OH and of water with Al–CH₃, with zero-point terms added, r²SCAN+rVV10 was off by 0.27 eV on average (31% of their mean size), and too low in 2. On the same structures the error was 0.26 eV (30%) in HSE06-D3(BJ), 0.28 eV (33%) in rev-vdW-DF2, 0.48 eV (56%) in RPBE. Of 5 differences over 0.3 eV between those cases, r²SCAN+rVV10 had the right sign in 3, and was off by 0.45 eV (55%) on average. One reference was measured in supercritical CO₂, and one is our slope through two measured rates. No barrier of a metal precursor, or on a nitride, was checked. As a rough test of energies, one molecule's ligand exchanges in r²SCAN+rVV10 released this share of a whole cycle's measured heat, which includes the film's condensation: 72% for Al₂O₃. RPBE has no dispersion term, so can put a state that dispersion binds, as it does a large adsorbed molecule, far too high. The methods' agreement is therefore also counted without it."], "members": [{"member": "Cp", "r²SCAN+rVV10": 1.78, "HSE06-D3(BJ)": 1.7, "rev-vdW-DF2": 1.78, "RPBE": 2.41}, {"member": "acac", "note": "Its own record lists a doubt. Its largest rise ends at a product far above its lowest.", "r²SCAN+rVV10": 1.85, "HSE06-D3(BJ)": 1.86, "rev-vdW-DF2": 1.69, "RPBE": 1.63, "ωB97M-V": 1.85}, {"member": "iPr-amd", "note": "Its own record lists a doubt. Its path starts with a bond already parted, so its barrier may be only a later part's. Its largest rise ends at a product far above its lowest.", "r²SCAN+rVV10": 0.66, "HSE06-D3(BJ)": 0.55, "rev-vdW-DF2": 1.46, "RPBE": 2.18, "ωB97M-V": 0.56}], "agreement": {"margin": 0.03, "all methods but RPBE": {"on_each_member's_sign": {"agree": 3, "disagree": 0}, "on_each_pair's_order": {"agree": 2, "disagree": 1}}, "all methods": {"on_each_member's_sign": {"agree": 3, "disagree": 0}, "on_each_pair's_order": {"agree": 1, "disagree": 2}}, "HSE06-D3(BJ) against r²SCAN+rVV10": {"on_each_member's_sign": {"agree": 3, "disagree": 0}, "on_each_pair's_order": {"agree": 3, "disagree": 0}, "mean_difference": -0.06, "mean_absolute_difference_as_percent_of_the_mean_size": 4.7, "mean_absolute_difference_in_changes_between_members_as_percent_of_their_mean_size": 10.1}, "rev-vdW-DF2 against r²SCAN+rVV10": {"on_each_member's_sign": {"agree": 3, "disagree": 0}, "on_each_pair's_order": {"agree": 2, "disagree": 1}, "mean_difference": 0.213, "mean_absolute_difference_as_percent_of_the_mean_size": 22.4, "mean_absolute_difference_in_changes_between_members_as_percent_of_their_mean_size": 80.7}, "ωB97M-V against r²SCAN+rVV10": {"on_each_member's_sign": {"agree": 2, "disagree": 0}, "on_each_pair's_order": {"agree": 1, "disagree": 0}, "mean_difference": -0.05, "mean_absolute_difference_as_percent_of_the_mean_size": 4.0, "mean_absolute_difference_in_changes_between_members_as_percent_of_their_mean_size": 8.4}, "RPBE against r²SCAN+rVV10": {"on_each_member's_sign": {"agree": 3, "disagree": 0}, "on_each_pair's_order": {"agree": 1, "disagree": 2}, "mean_difference": 0.643, "mean_absolute_difference_as_percent_of_the_mean_size": 55.2, "mean_absolute_difference_in_changes_between_members_as_percent_of_their_mean_size": 146.2}}}, {"quantity": "the largest rise on the whole way from the reactants to the products, any desorption included, in eV", "methods_and_checks": ["Plane-wave PAW DFT on slabs in the DFT code, with no zero-point terms. A learned potential proposed the structures, r²SCAN+rVV10 converged them, and any other method is a single point on those. This sort of step missed our check against measurements. Against 4 measured apparent activation energies, of silanes with silica's OH and of water with Al–CH₃, with zero-point terms added, r²SCAN+rVV10 was off by 0.27 eV on average (31% of their mean size), and too low in 2. On the same structures the error was 0.26 eV (30%) in HSE06-D3(BJ), 0.28 eV (33%) in rev-vdW-DF2, 0.48 eV (56%) in RPBE. Of 5 differences over 0.3 eV between those cases, r²SCAN+rVV10 had the right sign in 3, and was off by 0.45 eV (55%) on average. One reference was measured in supercritical CO₂, and one is our slope through two measured rates. No barrier of a metal precursor, or on a nitride, was checked. As a rough test of energies, one molecule's ligand exchanges in r²SCAN+rVV10 released this share of a whole cycle's measured heat, which includes the film's condensation: 72% for Al₂O₃. RPBE has no dispersion term, so can put a state that dispersion binds, as it does a large adsorbed molecule, far too high. The methods' agreement is therefore also counted without it."], "members": [{"member": "Cp", "r²SCAN+rVV10": 1.78, "HSE06-D3(BJ)": 1.7, "rev-vdW-DF2": 1.78, "RPBE": 2.67}, {"member": "acac", "note": "Its own record lists a doubt. Its largest rise ends at a product far above its lowest.", "r²SCAN+rVV10": 2.33, "HSE06-D3(BJ)": 2.25, "rev-vdW-DF2": 1.82, "RPBE": 2.41, "ωB97M-V": 2.41}, {"member": "iPr-amd", "note": "Its own record lists a doubt. Its path starts with a bond already parted, so its barrier may be only a later part's. Its largest rise ends at a product far above its lowest. The program warned of one of its states in rev-vdW-DF2 and RPBE.", "r²SCAN+rVV10": 1.82, "HSE06-D3(BJ)": 1.65, "rev-vdW-DF2": 2.09, "RPBE": 2.67, "ωB97M-V": 1.8}], "agreement": {"margin": 0.03, "all methods but RPBE": {"on_each_member's_sign": {"agree": 3, "disagree": 0}, "on_each_pair's_order": {"agree": 1, "disagree": 2}}, "all methods": {"on_each_member's_sign": {"agree": 3, "disagree": 0}, "on_each_pair's_order": {"agree": 0, "disagree": 3}}, "HSE06-D3(BJ) against r²SCAN+rVV10": {"on_each_member's_sign": {"agree": 3, "disagree": 0}, "on_each_pair's_order": {"agree": 2, "disagree": 1}, "mean_difference": -0.11, "mean_absolute_difference_as_percent_of_the_mean_size": 5.6, "mean_absolute_difference_in_changes_between_members_as_percent_of_their_mean_size": 16.4}, "rev-vdW-DF2 against r²SCAN+rVV10": {"on_each_member's_sign": {"agree": 3, "disagree": 0}, "on_each_pair's_order": {"agree": 2, "disagree": 1}, "mean_difference": -0.08, "mean_absolute_difference_as_percent_of_the_mean_size": 13.2, "mean_absolute_difference_in_changes_between_members_as_percent_of_their_mean_size": 141.8}, "ωB97M-V against r²SCAN+rVV10": {"on_each_member's_sign": {"agree": 2, "disagree": 0}, "on_each_pair's_order": {"agree": 1, "disagree": 0}, "mean_difference": 0.03, "mean_absolute_difference_as_percent_of_the_mean_size": 2.4, "mean_absolute_difference_in_changes_between_members_as_percent_of_their_mean_size": 19.6}, "RPBE against r²SCAN+rVV10": {"on_each_member's_sign": {"agree": 3, "disagree": 0}, "on_each_pair's_order": {"agree": 0, "disagree": 2, "too_close_to_tell": 1}, "mean_difference": 0.607, "mean_absolute_difference_as_percent_of_the_mean_size": 30.7, "mean_absolute_difference_in_changes_between_members_as_percent_of_their_mean_size": 147.3}}}, {"quantity": "the saddle's energy from the gas, in eV", "methods_and_checks": ["Plane-wave PAW DFT on slabs in the DFT code, with no zero-point terms. A learned potential proposed the structures, r²SCAN+rVV10 converged them, and any other method is a single point on those. This sort of step missed our check against measurements. Against 4 measured apparent activation energies, of silanes with silica's OH and of water with Al–CH₃, with zero-point terms added, r²SCAN+rVV10 was off by 0.27 eV on average (31% of their mean size), and too low in 2. On the same structures the error was 0.26 eV (30%) in HSE06-D3(BJ), 0.28 eV (33%) in rev-vdW-DF2, 0.48 eV (56%) in RPBE. Of 5 differences over 0.3 eV between those cases, r²SCAN+rVV10 had the right sign in 3, and was off by 0.45 eV (55%) on average. One reference was measured in supercritical CO₂, and one is our slope through two measured rates. No barrier of a metal precursor, or on a nitride, was checked. As a rough test of energies, one molecule's ligand exchanges in r²SCAN+rVV10 released this share of a whole cycle's measured heat, which includes the film's condensation: 72% for Al₂O₃. RPBE has no dispersion term, so can put a state that dispersion binds, as it does a large adsorbed molecule, far too high. The methods' agreement is therefore also counted without it."], "members": [{"member": "Cp", "r²SCAN+rVV10": 1.27, "HSE06-D3(BJ)": 1.14, "rev-vdW-DF2": 1.34, "RPBE": 2.67}, {"member": "acac", "note": "Its own record lists a doubt. Its largest rise ends at a product far above its lowest.", "r²SCAN+rVV10": 0.57, "HSE06-D3(BJ)": 0.25, "rev-vdW-DF2": 1.28, "RPBE": 2.41, "ωB97M-V": 0.23}, {"member": "iPr-amd", "note": "Its own record lists a doubt. Its path starts with a bond already parted, so its barrier may be only a later part's. Its largest rise ends at a product far above its lowest.", "r²SCAN+rVV10": -0.41, "HSE06-D3(BJ)": -0.41, "rev-vdW-DF2": -0.02, "RPBE": 2.67, "ωB97M-V": -0.51}], "agreement": {"margin": 0.03, "all methods but RPBE": {"on_each_member's_sign": {"agree": 2, "disagree": 0, "too_close_to_tell": 1}, "on_each_pair's_order": {"agree": 3, "disagree": 0}}, "all methods": {"on_each_member's_sign": {"agree": 2, "disagree": 1}, "on_each_pair's_order": {"agree": 1, "disagree": 1, "too_close_to_tell": 1}}, "HSE06-D3(BJ) against r²SCAN+rVV10": {"on_each_member's_sign": {"agree": 3, "disagree": 0}, "on_each_pair's_order": {"agree": 3, "disagree": 0}, "mean_difference": -0.15, "mean_absolute_difference_as_percent_of_the_mean_size": 20.0, "mean_absolute_difference_in_changes_between_members_as_percent_of_their_mean_size": 19.0}, "rev-vdW-DF2 against r²SCAN+rVV10": {"on_each_member's_sign": {"agree": 2, "disagree": 0, "too_close_to_tell": 1}, "on_each_pair's_order": {"agree": 3, "disagree": 0}, "mean_difference": 0.39, "mean_absolute_difference_as_percent_of_the_mean_size": 52.0, "mean_absolute_difference_in_changes_between_members_as_percent_of_their_mean_size": 38.1}, "ωB97M-V against r²SCAN+rVV10": {"on_each_member's_sign": {"agree": 2, "disagree": 0}, "on_each_pair's_order": {"agree": 1, "disagree": 0}, "mean_difference": -0.22, "mean_absolute_difference_as_percent_of_the_mean_size": 44.9, "mean_absolute_difference_in_changes_between_members_as_percent_of_their_mean_size": 24.5}, "RPBE against r²SCAN+rVV10": {"on_each_member's_sign": {"agree": 2, "disagree": 1}, "on_each_pair's_order": {"agree": 1, "disagree": 1, "too_close_to_tell": 1}, "mean_difference": 2.11, "mean_absolute_difference_as_percent_of_the_mean_size": 280.9, "mean_absolute_difference_in_changes_between_members_as_percent_of_their_mean_size": 100.0}}}, {"quantity": "the adsorption energy, in eV", "methods_and_checks": ["Plane-wave PAW DFT on slabs in the DFT code, with no zero-point terms. A learned potential proposed the structures, r²SCAN+rVV10 converged them, and any other method is a single point on those. This sort of step missed our check against measurements. Against 4 measured apparent activation energies, of silanes with silica's OH and of water with Al–CH₃, with zero-point terms added, r²SCAN+rVV10 was off by 0.27 eV on average (31% of their mean size), and too low in 2. On the same structures the error was 0.26 eV (30%) in HSE06-D3(BJ), 0.28 eV (33%) in rev-vdW-DF2, 0.48 eV (56%) in RPBE. Of 5 differences over 0.3 eV between those cases, r²SCAN+rVV10 had the right sign in 3, and was off by 0.45 eV (55%) on average. One reference was measured in supercritical CO₂, and one is our slope through two measured rates. No barrier of a metal precursor, or on a nitride, was checked. As a rough test of energies, one molecule's ligand exchanges in r²SCAN+rVV10 released this share of a whole cycle's measured heat, which includes the film's condensation: 72% for Al₂O₃. RPBE has no dispersion term, so can put a state that dispersion binds, as it does a large adsorbed molecule, far too high. The methods' agreement is therefore also counted without it."], "members": [{"member": "Cp", "r²SCAN+rVV10": -0.51, "HSE06-D3(BJ)": -0.56, "rev-vdW-DF2": -0.44, "RPBE": 0.26}, {"member": "acac", "note": "Its own record lists a doubt. Its largest rise ends at a product far above its lowest.", "r²SCAN+rVV10": -1.29, "HSE06-D3(BJ)": -1.61, "rev-vdW-DF2": -0.41, "RPBE": 0.78, "ωB97M-V": -1.62}, {"member": "iPr-amd", "note": "Its own record lists a doubt. Its path starts with a bond already parted, so its barrier may be only a later part's. Its largest rise ends at a product far above its lowest.", "r²SCAN+rVV10": -1.07, "HSE06-D3(BJ)": -0.96, "rev-vdW-DF2": -1.47, "RPBE": 0.49, "ωB97M-V": -1.06}], "agreement": {"margin": 0.03, "all methods but RPBE": {"on_each_member's_sign": {"agree": 3, "disagree": 0}, "on_each_pair's_order": {"agree": 1, "disagree": 1, "too_close_to_tell": 1}}, "all methods": {"on_each_member's_sign": {"agree": 0, "disagree": 3}, "on_each_pair's_order": {"agree": 0, "disagree": 3}}, "HSE06-D3(BJ) against r²SCAN+rVV10": {"on_each_member's_sign": {"agree": 3, "disagree": 0}, "on_each_pair's_order": {"agree": 3, "disagree": 0}, "mean_difference": -0.0867, "mean_absolute_difference_as_percent_of_the_mean_size": 16.7, "mean_absolute_difference_in_changes_between_members_as_percent_of_their_mean_size": 55.1}, "rev-vdW-DF2 against r²SCAN+rVV10": {"on_each_member's_sign": {"agree": 3, "disagree": 0}, "on_each_pair's_order": {"agree": 1, "disagree": 1, "too_close_to_tell": 1}, "mean_difference": 0.183, "mean_absolute_difference_as_percent_of_the_mean_size": 47.0, "mean_absolute_difference_in_changes_between_members_as_percent_of_their_mean_size": 164.1}, "ωB97M-V against r²SCAN+rVV10": {"on_each_member's_sign": {"agree": 2, "disagree": 0}, "on_each_pair's_order": {"agree": 1, "disagree": 0}, "mean_difference": -0.16, "mean_absolute_difference_as_percent_of_the_mean_size": 14.4, "mean_absolute_difference_in_changes_between_members_as_percent_of_their_mean_size": 154.5}, "RPBE against r²SCAN+rVV10": {"on_each_member's_sign": {"agree": 0, "disagree": 3}, "on_each_pair's_order": {"agree": 0, "disagree": 3}, "mean_difference": 1.47, "mean_absolute_difference_as_percent_of_the_mean_size": 153.3, "mean_absolute_difference_in_changes_between_members_as_percent_of_their_mean_size": 166.7}}}, {"quantity": "the reaction energy, in eV", "methods_and_checks": ["Plane-wave PAW DFT on slabs in the DFT code, with no zero-point terms. A learned potential proposed the structures, r²SCAN+rVV10 converged them, and any other method is a single point on those. This sort of step missed our check against measurements. Against 4 measured apparent activation energies, of silanes with silica's OH and of water with Al–CH₃, with zero-point terms added, r²SCAN+rVV10 was off by 0.27 eV on average (31% of their mean size), and too low in 2. On the same structures the error was 0.26 eV (30%) in HSE06-D3(BJ), 0.28 eV (33%) in rev-vdW-DF2, 0.48 eV (56%) in RPBE. Of 5 differences over 0.3 eV between those cases, r²SCAN+rVV10 had the right sign in 3, and was off by 0.45 eV (55%) on average. One reference was measured in supercritical CO₂, and one is our slope through two measured rates. No barrier of a metal precursor, or on a nitride, was checked. As a rough test of energies, one molecule's ligand exchanges in r²SCAN+rVV10 released this share of a whole cycle's measured heat, which includes the film's condensation: 72% for Al₂O₃. RPBE has no dispersion term, so can put a state that dispersion binds, as it does a large adsorbed molecule, far too high. The methods' agreement is therefore also counted without it."], "members": [{"member": "Cp", "r²SCAN+rVV10": 0.56, "HSE06-D3(BJ)": 0.47, "rev-vdW-DF2": 0.3, "RPBE": 0.95}, {"member": "acac", "note": "Its own record lists a doubt. Its largest rise ends at a product far above its lowest.", "r²SCAN+rVV10": -0.01, "HSE06-D3(BJ)": -0.37, "rev-vdW-DF2": 0.68, "RPBE": 1.23, "ωB97M-V": -0.29}, {"member": "iPr-amd", "note": "Its own record lists a doubt. Its path starts with a bond already parted, so its barrier may be only a later part's. Its largest rise ends at a product far above its lowest.", "r²SCAN+rVV10": -0.17, "HSE06-D3(BJ)": -0.1, "rev-vdW-DF2": -0.59, "RPBE": 0.62, "ωB97M-V": -0.05}], "agreement": {"margin": 0.03, "all methods but RPBE": {"on_each_member's_sign": {"agree": 2, "disagree": 1}, "on_each_pair's_order": {"agree": 1, "disagree": 2}}, "all methods": {"on_each_member's_sign": {"agree": 1, "disagree": 2}, "on_each_pair's_order": {"agree": 1, "disagree": 2}}, "HSE06-D3(BJ) against r²SCAN+rVV10": {"on_each_member's_sign": {"agree": 2, "disagree": 0, "too_close_to_tell": 1}, "on_each_pair's_order": {"agree": 2, "disagree": 1}, "mean_difference": -0.127, "mean_absolute_difference_as_percent_of_the_mean_size": 70.3, "mean_absolute_difference_in_changes_between_members_as_percent_of_their_mean_size": 58.9}, "rev-vdW-DF2 against r²SCAN+rVV10": {"on_each_member's_sign": {"agree": 2, "disagree": 0, "too_close_to_tell": 1}, "on_each_pair's_order": {"agree": 2, "disagree": 1}, "mean_difference": 0.00333, "mean_absolute_difference_as_percent_of_the_mean_size": 185.1, "mean_absolute_difference_in_changes_between_members_as_percent_of_their_mean_size": 152.1}, "ωB97M-V against r²SCAN+rVV10": {"on_each_member's_sign": {"agree": 1, "disagree": 0, "too_close_to_tell": 1}, "on_each_pair's_order": {"agree": 0, "disagree": 1}, "mean_difference": -0.08, "mean_absolute_difference_as_percent_of_the_mean_size": 222.2, "mean_absolute_difference_in_changes_between_members_as_percent_of_their_mean_size": 250.0}, "RPBE against r²SCAN+rVV10": {"on_each_member's_sign": {"agree": 1, "disagree": 1, "too_close_to_tell": 1}, "on_each_pair's_order": {"agree": 2, "disagree": 1}, "mean_difference": 0.807, "mean_absolute_difference_as_percent_of_the_mean_size": 327.0, "mean_absolute_difference_in_changes_between_members_as_percent_of_their_mean_size": 116.4}}}]}